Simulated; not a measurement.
{"formula": "Bi3InSn2Se8", "space_group": "C2/m", "property": "surface energy and band edges", "of": {"face": "(2 0 -1)", "termination": "half a plane of Bi, with Sn at 0.54 Å beneath it as cut"}, "method": {"name": "r²SCAN+rVV10 on a slab, with HSE06 for the band edges that are marked so", "program": "dft", "known_error": "In our tests on ten faces, ionisation energies were on average 0.4 eV off in HSE06 and 0.8 in r²SCAN, and up to 1.1 and 1.7 too low (MgO), and seven faces' affinities 0.3 and 0.4 eV off on average, and up to 0.9 and 1.2; the surface energy is untested."}, "notes": ["The cut leaves half of one plane on each side, and a face that ends in a whole plane can have very different values.", "The slab is bare and stoichiometric. A learned potential (PET-OMat) chose its cut and starting positions, from which r²SCAN+rVV10 relaxed it, with its middle held. A reconstruction may have been missed.", "The remaining notes are on the crystal's structure and ground state.", "Without spin–orbit coupling, the gap in r²SCAN+rVV10 of a compound of Pb, Bi or Po can be far wider than the real one, as it is in PbTe and Bi₂Te₃.", "With spin–orbit coupling a gap in r²SCAN+rVV10 is usually too narrow, so it needn't be nearer the real one than the gap without."], "caution": "Some of these results are doubtful; see the notes after them.", "structure": {"cell": {"a": 13.636, "b": 4.123, "c": 15.429, "beta": 114.09}, "sites": [["Bi", "2a", 0, 0, 0], ["Bi", "4i", 0.3495, 0, 0.1396], ["In", "2d", 0, 0.5, 0.5], ["Sn", "4i", 0.2819, 0, 0.6428], ["Se", "4i", 0.0028, 0, 0.1918], ["Se", "4i", 0.1184, 0, 0.4648], ["Se", "4i", 0.3354, 0, 0.9365], ["Se", "4i", 0.3397, 0, 0.3209]], "relaxed_in": "r²SCAN+rVV10", "starting_structure": "a calculated one from the Open Quantum Materials Database", "slab": {"atoms": 84, "thickness_A": 20.4, "surface_cell": {"a": 8.25, "b": 14.24, "gamma": 81.7}}}, "values": {"surface_energy_J_per_m2": 0.37, "ionisation_energy_eV": 4.67, "electron_affinity_eV": 4.2, "ionisation_energy_hse06_eV": 4.78, "electron_affinity_hse06_eV": 4.13, "gap_at_face_eV": 0.47, "tensile_surface_stress_averaged_over_directions_N_per_m": 0.3, "outer_atoms_move_out_from_slab_middle_A": {"Bi": -0.19}}, "ground_state": {"method": "r²SCAN+rVV10", "program": "dft", "energy_above_hull_meV_per_atom": 8, "magnetic_order": "none"}, "notes_on_the_results": {"notes": ["The cut breaks 5.2 Bi–Se (2.91 to 2.94 Å) bonds per nm², besides 6.9 Sn–Se (3.27 Å) contacts, for the two new faces together.", "The values leave out spin–orbit coupling, which takes the crystal's gap from 0.47 to 0.00 eV, and can move both band edges. If it inverts the bands, the real face may have states that cross the gap.", "The remaining notes are on the crystal's structure and ground state.", "Spin–orbit coupling takes the ground state's density of states at the Fermi level from 0.00 to 0.03 per eV per atom."]}, "run_times": {"this_property": ["The learned potential PET-OMat, first guess at the structure, which DFT may not use (14 atoms): 9 s on 4 vCPUs (Intel Xeon).", "The learned potential PET-OMat, screening and relaxations of candidate slabs, 4 runs (at most 128 atoms): from 54 s (1 face) to 13 min (15 faces) on 16 vCPUs, summing to 17 min.", "r²SCAN+rVV10 relaxation in a fixed cell, 6 runs (cell with vacuum): from 42 s (28 atoms, 12 k-points, 7 steps) to 2.6 min (84 atoms, 6 k-points, 6 steps) on 16 vCPUs (AMD EPYC), summing to 10 min.", "r²SCAN+rVV10 single point, 12 runs: from 13 s (14 atoms, 84 k-points) to 2.2 min (28 atoms, 112 k-points, cell with vacuum) on 16 vCPUs (AMD EPYC), summing to 12 min.", "r²SCAN+rVV10 single point, 3 runs: from 14 s (14 atoms, 84 k-points) to 60 s (14 atoms, 560 k-points) on 16 vCPUs (AMD EPYC), summing to 89 s.", "r²SCAN+rVV10 single point with band energies, 4 runs: from 10 s (14 atoms, 64 k-points, bands at 1 k-point) to 6.6 min (126 atoms, 6 k-points, bands at 14 k-points, cell with vacuum) on 16 vCPUs (AMD EPYC), summing to 12 min.", "r²SCAN+rVV10 single point with band energies (14 atoms, 40 k-points, bands at 1 k-point): 17 s on 4 vCPUs (AMD EPYC).", "HSE06 single point with band energies (14 atoms, 40 k-points, bands at 4 k-points): 55 s on 32 vCPUs (Intel Xeon).", "HSE06 single point, 2 runs (cell with vacuum): 3.2 min (28 atoms, 8 k-points) and 4.3 min (56 atoms, 4 k-points) on 16 vCPUs (AMD EPYC).", "Together these used 17 vCPU-hours.", "These runs were for 4 cuts of its faces together."]}}